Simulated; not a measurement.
{"formula": "Li3Cu2F7", "space_group": "Cmc2_1", "property": "refractive index and optical absorption", "method": {"name": "r²SCAN by independent particles, moved to HSE06's gap, without excitons, local fields, phonons or spin–orbit coupling", "program": "dft", "known_error": "We have no test on magnets, and in our tests on 54 other crystals with direct gaps over 1.2 eV, it missed the refractive index measured below the gap by 3% on average."}, "notes": ["The onsets share the error of HSE06's gap. In our tests on 44 magnetic insulators of 3d metals, HSE06 missed the measured gap, mostly an edge of absorption, by 0.7 eV on average, and was usually too wide.", "Coordinates of k are in the reciprocal axes of the conventional cell.", "The remaining notes are on the crystal's structure and ground state.", "r²SCAN can choose the wrong magnetic order, or give one to a crystal that really has none."], "caution": "Some of these results are doubtful; see the notes after them.", "values": {"refractive_index_at_long_wavelengths": 1.5, "electronic_permittivity": 2.25, "refractive_index_at_589_nm": 1.52, "refractive_index_at_589_nm_by_polarisation": {"along a": 1.49, "along b": 1.51, "along c": 1.55}, "birefringence_at_long_wavelengths": 0.05, "birefringence_at_589_nm": 0.061, "abbe_number": 35, "onset_of_direct_absorption_at_1_per_μm_eV": 4.61, "onset_above_band_gap_eV": 0.0, "onset_of_direct_absorption_at_10_per_μm_eV": 4.63, "direct_absorption_at_589_nm_per_μm": 0, "efficiency_of_an_ideal_solar_cell_0.5_μm_thick_by_direct_absorption_percent": 0.0}, "structure": {"cell": {"a": 17.685, "b": 5.322, "c": 5.171}, "sites": [["Li", "4a", 0, 0.2251, 0], ["Li", "8b", 0.2024, 0.2941, 0.0579], ["Cu", "8b", 0.1053, 0.2476, 0.5177], ["F", "4a", 0, 0.1273, 0.6155], ["F", "8b", 0.0755, 0.3867, 0.2007], ["F", "8b", 0.1386, 0.1068, 0.8277], ["F", "8b", 0.2083, 0.3674, 0.4325]], "relaxed_in": "r²SCAN", "starting_structure": "a calculated one from the Alexandria database"}, "ground_state": {"method": "r²SCAN", "program": "dft", "energy_above_hull_meV_per_atom": 32, "magnetic_order": "antiferromagnetic"}, "notes_on_the_results": {"notes": ["Every transition is moved up by 3.26 eV, which makes the least direct gap 4.61 eV, as in HSE06. That is also its band gap.", "The transition across r²SCAN's least direct gap, at the zone-boundary point k = (1, 0, 0), is forbidden or nearly so: its Kane energy 2|p|²/m is under 0.01 eV. No transition at that point up to 3.0 eV higher has a mean Kane energy of 1 eV. But absorption is strong just above that gap, so the transition across the least direct gap doesn't describe the edge.", "Some polarisation reaches 1 per μm at 4.61 eV, and at 4.76 eV all of them do, a spread of 0.15 eV. By axis, it is first reached at 4.76 eV along a, 4.61 eV along b and 4.61 eV along c.", "Up to 12 eV, the mean ε₂, smoothed by 0.1 eV, has 5 peaks, of which the lowest in energy and the most prominent are 2.8 at 4.8 eV, 0.45 at 6.1 eV, 1.2 at 8.4 eV and 0.96 at 9.3 eV.", "The shift exceeds the gap that it corrects, so the strength of the absorption near the edge is uncertain. Where that absorption is strong, the index is uncertain too, even at long wavelengths. In a magnet one shift for all transitions is crude, and those within an ion's own shell, which colour many such crystals, are missing.", "The remaining notes are on the crystal's structure and ground state.", "Learned potentials relaxed some other structures of this formula and put them higher, and DFT didn't calculate them, so one may still be lower.", "Without a U, the gap in r²SCAN of a compound with moments on an open d shell can be several times too narrow."]}, "run_times": {"this_property": ["HSE06 single point with band energies (24 atoms, 32 k-points, bands at 4 k-points, spin-polarised): 2.4 min on 16 vCPUs (Intel Xeon).", "r²SCAN single point with independent-particle optics (24 atoms, 200 k-points, 100-point k-mesh for the optics, 155 bands, k·p interpolation between the k-points, spin-polarised): 91 s on 16 vCPUs (Intel Xeon).", "r²SCAN single point with independent-particle optics (24 atoms, 200 k-points, 1 k-point for the optics, 30 empty bands, spin-polarised): 2.0 min on 16 vCPUs (Intel Xeon).", "Together these used 95 vCPU-minutes."]}}